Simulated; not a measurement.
{"series": "The Σ57 (227)[1-10] symmetric tilt boundary in fcc crystals", "what_changes": "the crystal", "about": "These values are gathered from the members' own records, and the series may have further members that aren't given here. A pair of members is compared in the methods that have both. The methods disagree on it if two put it in opposite orders, each by more than any stated margin, and it's otherwise too close to tell if one is within that margin. Signs are counted likewise. A percentage is null where the mean size is within the margin. Agreement between methods doesn't show that they're right.", "quantities": [{"quantity": "the boundary's energy, in J/m²", "methods_and_checks": ["DFT at 0 K in the DFT code, on the lowest form that a search with potentials found, but for any that was set aside. r²SCAN relaxed it, and PBEsol and RPBE are single points, scaled to their own bulk volumes. The parted faces keep the boundary's repeat, with no larger reconstruction, and may keep part of the boundary. This sort missed its lab check, of clean boundaries in metals. The median of three of our higher-energy boundaries stood for a polycrystal. The energies were measured hot, and ours are at 0 K. Works of separation are unchecked."], "members": [{"member": "Al", "r²SCAN": 0.475, "PBEsol": 0.391, "RPBE": 0.349}, {"member": "Cu", "note": "Few or none of the search's random starts led straight to this form, so a lower one may well exist.", "r²SCAN": 0.643, "PBEsol": 0.665, "RPBE": 0.522}, {"member": "Ir", "r²SCAN": 1.423, "PBEsol": 1.503, "RPBE": 1.284}, {"member": "Rh", "r²SCAN": 1.181, "PBEsol": 1.278, "RPBE": 1.05}], "agreement": {"margin": 0.02, "all methods": {"on_each_member's_sign": {"agree": 4, "disagree": 0}, "on_each_pair's_order": {"agree": 6, "disagree": 0}}, "PBEsol against r²SCAN": {"on_each_member's_sign": {"agree": 4, "disagree": 0}, "on_each_pair's_order": {"agree": 6, "disagree": 0}, "mean_difference": 0.0287, "mean_absolute_difference_as_percent_of_the_mean_size": 7.6, "mean_absolute_difference_in_changes_between_members_as_percent_of_their_mean_size": 17.8}, "RPBE against r²SCAN": {"on_each_member's_sign": {"agree": 4, "disagree": 0}, "on_each_pair's_order": {"agree": 6, "disagree": 0}, "mean_difference": -0.129, "mean_absolute_difference_as_percent_of_the_mean_size": 13.9, "mean_absolute_difference_in_changes_between_members_as_percent_of_their_mean_size": 1.7}}}, {"quantity": "the work of separation, in J/m²", "methods_and_checks": ["DFT at 0 K in the DFT code, on the lowest form that a search with potentials found, but for any that was set aside. r²SCAN relaxed it, and PBEsol and RPBE are single points, scaled to their own bulk volumes. The parted faces keep the boundary's repeat, with no larger reconstruction, and may keep part of the boundary. This sort missed its lab check, of clean boundaries in metals. The median of three of our higher-energy boundaries stood for a polycrystal. The energies were measured hot, and ours are at 0 K. Works of separation are unchecked."], "members": [{"member": "Al", "r²SCAN": 1.77, "PBEsol": 1.9, "RPBE": 1.45}, {"member": "Cu", "note": "Few or none of the search's random starts led straight to this form, so a lower one may well exist.", "r²SCAN": 3.12, "PBEsol": 3.28, "RPBE": 2.2}, {"member": "Ir", "r²SCAN": 5.16, "PBEsol": 5.56, "RPBE": 4.26}, {"member": "Rh", "r²SCAN": 4.62, "PBEsol": 5.05, "RPBE": 3.73}], "agreement": {"margin": 0.04, "all methods": {"on_each_member's_sign": {"agree": 4, "disagree": 0}, "on_each_pair's_order": {"agree": 6, "disagree": 0}}, "PBEsol against r²SCAN": {"on_each_member's_sign": {"agree": 4, "disagree": 0}, "on_each_pair's_order": {"agree": 6, "disagree": 0}, "mean_difference": 0.28, "mean_absolute_difference_as_percent_of_the_mean_size": 7.6, "mean_absolute_difference_in_changes_between_members_as_percent_of_their_mean_size": 9.8}, "RPBE against r²SCAN": {"on_each_member's_sign": {"agree": 4, "disagree": 0}, "on_each_pair's_order": {"agree": 6, "disagree": 0}, "mean_difference": -0.758, "mean_absolute_difference_as_percent_of_the_mean_size": 20.7, "mean_absolute_difference_in_changes_between_members_as_percent_of_their_mean_size": 15.5}}}, {"quantity": "the excess volume, in Å³/Å²", "methods_and_checks": ["DFT at 0 K in the DFT code, on the lowest form that a search with potentials found, but for any that was set aside. r²SCAN relaxed it, and PBEsol and RPBE are single points, scaled to their own bulk volumes. The parted faces keep the boundary's repeat, with no larger reconstruction, and may keep part of the boundary. This sort missed its lab check, of clean boundaries in metals. The median of three of our higher-energy boundaries stood for a polycrystal. The energies were measured hot, and ours are at 0 K. Works of separation are unchecked."], "members": [{"member": "Al", "r²SCAN": 0.3}, {"member": "Cu", "note": "Few or none of the search's random starts led straight to this form, so a lower one may well exist.", "r²SCAN": 0.19}, {"member": "Ir", "r²SCAN": 0.2}, {"member": "Rh", "r²SCAN": 0.2}]}]}